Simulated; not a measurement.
{"formula": "Sc2HfTe4", "space_group": "C2/m", "property": "orbital make-up of the electronic states", "method": {"name": "r²SCAN+rVV10, with Löwdin's projections of the states", "program": "our DFT code", "known_error": "In our tests on 61 crystals, our DFT code and VASP agreed within 0.05 eV on a centre and 1 point on a share nine times in ten, but another choice of orbitals often changes a share by 10 to 60% of itself, and typically moves a centre by 0.1 eV, or by 0.3 for an early metal's d and 0.7 for a metal's p."}, "notes": ["Our DFT code projects the states on free atoms' orbitals, made orthogonal by Löwdin's method, and our own script averages over energy, so counts and shares are approximate.", "A shell's centre is the mean energy of the middle 80% of its filled states, over all its element's atoms, and its marks are the means around their 10% and 90% points. Its count includes its share of the bonds, so a formally empty shell has one too.", "Energies are from the Fermi level, and states are counted down to −17 eV. A shell may have gaps between its marks, so its centre is a mean and needn't be a level. Weight in a distant band can pull a mark far out, and the centre too.", "Densities of states are of both spins, and are converged to about 5%, except beside narrow peaks and in dips. Those at the Fermi level are averaged over about 0.1 eV, so beside a steep edge they take in its tail.", "The rest of the states lies in shells that aren't named, such as most elements' outer s, or in no orbital, as between the atoms. Most metals' empty p shells aren't projected on, so their neighbours' counts and shares take in part of that weight.", "The d shell of Sc is wide enough to take in part of the neighbours' states, so its weight in the filled states and at the Fermi level can be too high.", "These states are calculated without spin–orbit coupling, which would split Hf 5d and Te 5p."], "structure": {"cell": {"a": 14.907, "b": 4.108, "c": 7.251, "beta": 118.76}, "sites": [["Sc", "4i", 0.2484, 0, 0.2252], ["Hf", "2a", 0, 0, 0], ["Te", "4i", 0.1154, 0, 0.7773], ["Te", "4i", 0.3747, 0, 0.7019]], "relaxed_in": "r²SCAN+rVV10", "starting_structure": "a calculated one from the Alexandria database"}, "values": {"filled_shells": {"Sc 3d": {"electrons_per_atom": 1.8, "centre_eV": -2.76, "lower_mark_eV": null, "upper_mark_eV": -0.4}, "Hf 5d": {"electrons_per_atom": 3.1, "centre_eV": null, "lower_mark_eV": null, "upper_mark_eV": -0.4}, "Te 5s": {"electrons_per_atom": 1.7, "centre_eV": -12.05, "lower_mark_eV": -12.8, "upper_mark_eV": -10.5}, "Te 5p": {"electrons_per_atom": 4.5, "centre_eV": -3.66, "lower_mark_eV": -5.4, "upper_mark_eV": -2.2}}, "states_at_the_fermi_level_per_eV_per_atom": 0.23, "mean_states_per_eV_per_atom_in_ranges_from_the_fermi_level": {"−1.5 to 0 eV": 0.2, "−0.3 to 0 eV": 0.29, "0 to 0.3 eV": 0.32, "0 to 1.5 eV": 0.93}, "shares_at_the_fermi_level_percent": {"Sc 3d": 51, "Hf 5d": 32, "Te 5p": 11, "the rest": 6}, "states_at_the_fermi_level_per_eV_per_atom_of_its_element": {"Sc 3d": 0.41, "Hf 5d": 0.51, "Te 5s": 0.001, "Te 5p": 0.042}}, "ground_state": {"method": "r²SCAN+rVV10", "program": "our DFT code", "energy_above_hull_meV_per_atom": 24, "magnetic_order": "none"}, "notes_on_the_results": {"notes": ["Part of Hf 5d lies far down, among the s bands, which pull its lower mark down to −8.5 eV, and can pull its centre too, which comes out at −3.17 eV, so neither is given as a value.", "Part of Sc 3d lies far down, among the s bands, which pull its lower mark down to −7.4 eV, so that isn't given as a value.", "Within 1.5 eV of the Fermi level the density of states, per eV and atom and averaged over about 0.1 eV, is highest (1.48) at the upper end of that range. Within 1.5 eV of the Fermi level it is lowest (0.021) at −1.10 eV."]}, "run_times": {"this_property": ["Our DFT code, r²SCAN+rVV10 single point with density of states (7 atoms, 486 k-points, 3,179-point k-mesh for the density of states): 60 s on 16 vCPUs (AMD EPYC)."]}}